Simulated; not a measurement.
{"formula": "BiFe2ScO6", "space_group": "R3", "property": "magnetic ground state among collinear orders", "method": {"name": "r²SCAN+U (U = 2.5 eV on Fe)", "program": "dft", "known_error": "On oxides and halides with a U in our tests, it told rightly whether a magnet has a net moment or is an antiferromagnet in 158 of 184, missed measured ordered moments by 0.3 μB on average, and gave an order to 10 of 11 that really have none. Its competing phases and elements may have used any of our builds. Put on one zero, their energies agreed within 0.13 meV per atom in nine of ten, but about one magnetic run in fifty ended in another state."}, "notes": ["The moments are spins alone, and a site's is that within a sphere whose radius is about 0.4 of its atom's shortest bond.", "A label such as Fe1 counts that element's sites, in the structure's order.", "The values with spin–orbit coupling rest on a further run, with no atom moved and the spins started along c. All the others leave it out.", "In our tests on oxides, the gap in r²SCAN with a U missed measured ones by 0.5 eV on average, and was about as often too wide as too narrow."], "caution": "Some of these results are doubtful; see the notes after them.", "values": {"magnetic_order": "ferrimagnetic", "kind_of_order_is_decided_in_this_method": true, "net_moment_μB_per_formula_unit": 0.0, "site_moments_μB": {"Fe1": 3.88, "Fe2": -3.92, "O1": -0.04, "O2": 0.05}, "with_spin_orbit": {"sizes_of_spin_moments_μB": {"Fe": 3.9}}, "without_it_on_the_same_k_points": {"sizes_of_spin_moments_μB": {"Fe": 3.9}}, "list_of_orders": [{"order": "the ground state's order (spins opposed in all of the Fe1–Fe2 pairs at 3.87 Å and all at 3.92 Å)", "energy_meV_per_magnetic_atom": -177}, {"order": "spins opposed in 2/3 of the Fe1–Fe2 pairs at 3.87 Å and 2/3 at 3.92 Å", "energy_meV_per_magnetic_atom": -122}, {"order": "spins opposed in none of the Fe1–Fe2 pairs at 3.87 Å and all at 3.92 Å", "energy_meV_per_magnetic_atom": -110}, {"order": "spins opposed in 1/3 of the Fe1–Fe2 pairs at 3.87 Å and 2/3 at 3.92 Å", "energy_meV_per_magnetic_atom": -100}, {"order": "parallel spins", "energy_meV_per_magnetic_atom": 0}]}, "structure": {"cell": {"a": 5.388, "c": 13.927}, "sites": [["Bi", "3a", 0, 0, 0], ["Fe", "3a", 0, 0, 0.2227], ["Fe", "3a", 0, 0, 0.7259], ["Sc", "3a", 0, 0, 0.5132], ["O", "9b", 0.0439, 0.6947, 0.7911], ["O", "9b", 0.0958, 0.3546, 0.2891]], "relaxed_in": "r²SCAN+U (U = 2.5 eV on Fe)", "starting_structure": "a calculated one from the Alexandria database"}, "ground_state": {"method": "r²SCAN+U", "program": "dft", "energy_above_hull_meV_per_atom": 56}, "notes_on_the_results": {"notes": ["By their coarse meshes of k-points, the list's energies can be several meV off.", "Its opposed Fe moments are equal, as in an antiferromagnet, and it counts as ferrimagnetic only because no symmetry relates their sites. Spins are opposed in all of the Fe1–Fe2 pairs at 3.85 Å and in all at 3.91 Å. The pairs that O bridges at over 140° are Fe–O–Fe at 3.91 Å (151°), all opposed.", "This is the lowest state found from nine collinear starts. The list's distances and energies, per Fe, are from rougher runs with fewer k-points, on the structure relaxed from parallel spins. With the two compared states relaxed and with the full k-points, this state lies 187 meV per Fe below parallel spins. The list leaves out further states, from −88 up."]}}